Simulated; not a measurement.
{"formula": "BaTm2CuO5", "space_group": "Pnma", "property": "relaxed structure and ground state", "method": {"name": "revPBE", "program": "our DFT code", "in_general": "The crystal is relaxed with density functional theory in our DFT code, a plane-wave PAW code, using revPBE, a GGA functional, with spin. DFT starts from a learned potential's guess (PET-MAD or PET-OMat) where that lies near the starting structure, and from the starting structure too where the guess goes far. A few collinear magnetic orders are tried wherever a moment survives, and the relaxation keeps the starting symmetry unless such an order lowers it. All this is at 0 K, for perfectly ordered crystals, without zero-point energy, spin–orbit coupling, a Hubbard U or long-range dispersion forces.", "caveats": ["Tm's empty 4f level may really lie below the conduction band, and narrow the gap.", "Holding 4f in the core can leave false steps in formation energy against La and Lu, which keep it in the valence. We haven't measured them in revPBE. A frozen 4f shell overstates the lanthanides' contraction. In our r²SCAN tests against measured cells, insulators' volumes were typically 2% too large with Pr or Nd and 1 to 2% too small with Dy to Tm, against 0.5% too large with Y, La or Lu.", "Our PAW files hold the 4f electrons of Tm in the core, as those of a trivalent ion, so its 4f moments and levels are left out unless a method treats that shell by name."]}, "notes": ["Tm is calculated as trivalent, with its 4f electrons held in the core, so their moment and levels are left out. Its PAW file is pslibrary's, regenerated by Quantum ESPRESSO 7.5's atomic code with an added f projector that was set by agreement with VASP."], "structure": {"cell": {"a": 12.184, "b": 5.678, "c": 7.22}, "sites": [["Ba", "4c", 0.0957, 0.25, 0.0677], ["Tm", "4c", 0.2138, 0.25, 0.6126], ["Tm", "4c", 0.4265, 0.25, 0.8969], ["Cu", "4c", 0.3388, 0.25, 0.2797], ["O", "4c", 0.4004, 0.25, 0.5884], ["O", "8d", 0.069, 0.5034, 0.6572], ["O", "8d", 0.2284, 0.0022, 0.3573]], "relaxed_in": "revPBE", "starting_structure": "a calculated one from the Materials Project", "before_relaxation": {"space_group": "Pnma", "cell": {"a": 12.129, "b": 5.649, "c": 7.139}, "sites": [["Ba", "4c", 0.0961, 0.25, 0.0691], ["Tm", "4c", 0.213, 0.25, 0.6134], ["Tm", "4c", 0.4261, 0.25, 0.8972], ["Cu", "4c", 0.3392, 0.25, 0.2818], ["O", "4c", 0.3989, 0.25, 0.5869], ["O", "8d", 0.0682, 0.5034, 0.6592], ["O", "8d", 0.2277, 0.0021, 0.3574]]}}, "values": {"volume_Å3_per_atom": 13.87, "density_g_per_cm3": 8.23, "formation_energy_eV_per_atom": -2.567, "band_gap_eV": 0.86, "least_direct_gap_eV": 0.86, "magnetic_order_without_4f_moments": "antiferromagnetic", "net_spin_moment_without_4f_moments_μB_per_formula_unit": 0.0, "largest_atomic_spin_moment_without_4f_moments_μB": 0.54}, "notes_on_the_results": {"notes": ["Relaxed BaTm₂CuO₅: space group Pnma, 36 atoms in the primitive cell, 13.87 Å³ per atom, 8.23 g/cm³", "Neighbours: Ba has 11 O at 2.63 to 3.31 Å and 2 Cu at 3.32 and 3.33 Å. Tm1 has 7 O at 2.28 to 2.38 Å. Tm2 has 7 O at 2.25 to 2.39 Å and 1 Cu at 2.96 Å. Cu has 5 O (2 at 2.00, 2 at 2.03 and 1 at 2.35 Å) and 2 Tm at 2.85 and 2.96 Å [CuO₅ square pyramid]. O1 has 2 Tm at 2.25 and 2.28 Å, 1 Cu at 2.35 Å and 3 Ba (1 at 2.63 and 2 at 2.84 Å). O2 and O3 have 1 Cu at 2.00 to 2.03 Å, 3 Tm at 2.29 to 2.39 Å and 2 Ba at 2.99 to 3.31 Å. The shortest Tm–Tm distance is 3.31 Å, Ba–Tm 3.59 Å and Ba–Ba 3.80 Å.", "Formation energy: −2.567 eV per atom, from bcc Ba (space group Im-3m), hcp Tm (space group P6_3/mmc), fcc Cu (space group Fm-3m) and O₂ molecules.", "Holding 4f in the core can leave false steps in formation energy against La and Lu, which keep it in the valence. We haven't measured them in revPBE. A frozen 4f shell overstates the lanthanides' contraction. In our r²SCAN tests against measured cells, insulators' volumes were typically 2% too large with Pr or Nd and 1 to 2% too small with Dy to Tm, against 0.5% too large with Y, La or Lu. Tm's empty 4f level may really lie below the conduction band, and narrow the gap.", "Magnetism: antiferromagnetic, with no net moment. Spins are opposed in half of the Cu–Cu pairs at 5.08 Å and in all at 5.68 Å. The spins form alternating (011) layers, 4.5 Å apart. The moments within atomic spheres, whose radii are about 0.4 of each atom's shortest bond and so grow with it, are Cu ±0.54, O2 ±0.09, O3 ±0.09 μB. Tm's 4f moment is left out, since its 4f electrons are held in the core.", "This is the lowest state found from 14 collinear starts. On the structure relaxed from parallel spins, rougher runs with fewer k-points give the states these energies in meV per Cu, by the share of Cu–Cu pairs that are opposed: this order (half at 5.08 Å, half at 5.80 Å, none at 6.11 Å and all at 7.22 Å), −19.2; half at 5.08 Å, half at 5.80 Å, none at 6.11 Å and none at 7.22 Å, −19.2; half at 5.08 Å, half at 5.80 Å, half at 6.11 Å and all at 7.22 Å, −14.6; half at 5.08 Å, half at 5.80 Å, half at 6.11 Å and none at 7.22 Å, −14.5; all at 5.08 Å, none at 5.80 Å, all at 6.11 Å and none at 7.22 Å, −10.6; parallel, 0. With the full k-points, and relaxed only where that promised a gain, this state lies 19.8 meV per Cu below parallel spins. Relaxing this order promised next to no gain, so its structure is the one to which the parallel start relaxed. The list leaves out further states, from −13.3 up.", "Band gap (revPBE): 0.86 eV, direct. That is in the zone of the magnetic cell, which is twice as large as the crystal's primitive cell and folds its bands."]}, "run_times": {"this_calculation": ["The learned potential PET-OMat, first guess at the structure, which DFT may not use (36 atoms): 10 s on 4 vCPUs (AMD EPYC).", "Our DFT code, revPBE single point, 9 runs (36 atoms): from 13 s (24 k-points, light settings) to 78 s (24 k-points, spin-polarised) on 4 vCPUs (AMD EPYC), summing to 6.8 min.", "Our DFT code, revPBE single point, 14 runs (spin-polarised): from 12 s (36 atoms, 24 k-points, light settings) to 2.0 min (72 atoms, 48 k-points) on 16 vCPUs, summing to 9.5 min.", "Our DFT code, revPBE relaxation (36 atoms, 48 k-points, spin-polarised, 10 steps): 5.1 min on 16 vCPUs (Intel Xeon).", "Our DFT code, revPBE single point with band energies, 3 runs (72 atoms, 48 k-points, spin-polarised): from 2.7 min (bands at 10 k-points) to 6.5 min (bands at 45 k-points) on 16 vCPUs (AMD EPYC), summing to 15 min.", "Together these used 8.4 vCPU-hours."]}}